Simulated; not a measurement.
{"material": "ScPd₃ on ZnTe(001)", "family": "metallic compounds on III–V and II–VI semiconductors", "design": {"semiconductor": "ZnTe", "face": "(001)", "contact": "ScPd3"}, "name": "ScPd₃ on ZnTe(001)", "semiconductor": "ZnTe", "semiconductor_face": "(001)", "contact": "ScPd3", "contact_structure": "relaxed from COD 1523568", "contact_space_group": "Pm-3m", "spin": "none, so any magnetic order is left out", "terminating_element": null, "segregated_element": null, "method": "Periodic cells of alternating semiconductor and contact, each with two interfaces and its own orientation of the contact, which takes the strain. The learned potential PET-MAD chose each cell's endings and arrangement. Our DFT code then relaxed all but the semiconductor's middle in r²SCAN (PAW, 480 eV). A barrier joins r²SCAN's Fermi level to the bulk's HSE06 band edges through the electrostatic potential in that middle, with spin–orbit coupling in the valence edge. It and the interface energy are means of the cell's two interfaces. The interface energy is against the bulk semiconductor and the strained contact, whose strain energy is the learned potential's, at the chemical potentials given, which are in the middle of any range that is left free, and against the pure element for any added atoms. That with no reservoir has each cell at the potentials that favour it least, of those that the two crystals allow. A relaxation has settled once its forces are under 0.12 eV/Å and the next step promises under 0.03 eV, or once they are under 0.35 eV/Å and two steps have gained under 0.03 eV.", "check_against_measurements": {"summary": "This method failed its comparison with measurements on such contacts. Against 47 published barriers of cleanly laid contacts on III–V crystals, nearly all pure metals and two on an antimony-covered face, it was 0.30 eV off (root mean square), and 0.19 eV too low on average. The difference between two contacts on one crystal was 0.22 eV off, which is worse than the 0.17 eV of predicting none, though the difference between two semiconductors under one metal did beat that. These compounds, the ordered alloys and interface energies are unchecked. So these values are this method's, and aren't known to be a real contact's.", "properties": {}}, "notes": ["with one cell, the barrier is that of the arrangement found, and another search could give a different one", "every interface is clean and at 0 K; the search lets the outer 3 to 4 Å of each crystal mix, which for a reactive metal can take up most or all of the contact, as that may be only 11 Å thick", "the search is short and can miss the lowest arrangement, and the barriers have no image lowering or band bending", "the k-mesh is shifted to leave out the zone's centre, so states at a band's very edge aren't sampled; a negative barrier means that the Fermi level lies in the band, and its size is rough", "VASP supplied the band edges' small steps from the k-mesh to the true extrema, and the spin–orbit shift", "the comparison with measurements above has no II–VI crystal; in a separate one, electron barriers on ZnS, ZnTe and CdTe were nearly 0.4 eV too low"], "caution": "Some of these results are doubtful; see the notes after them.", "electron_barrier_eV": 0.79, "hole_barrier_eV": 1.16, "hse06_band_gap_eV": 1.96, "interface_energy_J_per_m2": 0.64, "interface_energy_with_no_reservoir_J_per_m2": 1.89, "values_are": "means over the cells", "cells_without_a_result": 0, "barrier_standard_error_eV": 0.26, "barrier_standard_error_is": "from the difference between a cell's two interfaces", "chemical_potentials_against_the_elements_eV": {"Zn": -0.57, "Te": -0.57, "Sc": -1.77, "Pd": -0.59}, "cells": [{"contact_face": "(100)", "contact_strains_percent": [-2.7, -2.7], "area_angstrom2": 74.8, "formula": "Pd50Sc22Te36Zn32", "electron_barrier_eV": 0.79, "hole_barrier_eV": 1.16, "interface_energy_J_per_m2": 0.64, "rough_electron_barriers_at_the_semiconductors_upper_and_lower_faces_from_the_field_in_its_middle_eV": [1.06, 0.53], "k_mesh": [4, 4, 1], "largest_force_eV_per_angstrom": 0.077, "relaxation_settled": true, "thickest_mixed_layer_angstrom": 0.4, "contact_atoms": 72, "contact_atoms_over_3.6_angstrom_from_the_semiconductors": 54, "structure_from_the_learned_potential": {"lattice_angstrom": [[8.647, 0.0, 0.0], [0.0, 8.647, 0.0], [-0.812, -2.589, 41.699]], "species": ["Pd", "Pd", "Pd", "Pd", "Pd", "Pd", "Pd", "Pd", "Pd", "Pd", "Pd", "Sc", "Sc", "Sc", "Pd", "Pd", "Pd", "Sc", "Sc", "Pd", "Sc", "Te", "Te", "Te", "Te", "Zn", "Zn", "Zn", "Zn", "Te", "Te", "Te", "Te", "Zn", "Zn", "Zn", "Zn", "Te", "Te", "Te", "Te", "Zn", "Zn", "Zn", "Zn", "Te", "Te", "Te", "Te", "Zn", "Zn", "Zn", "Zn", "Te", "Te", "Te", "Te", "Zn", "Zn", "Zn", "Zn", "Te", "Te", "Te", "Te", "Zn", "Zn", "Zn", "Zn", "Te", "Te", "Te", "Te", "Zn", "Zn", "Zn", "Zn", "Te", "Te", "Te", "Te", "Zn", "Zn", "Zn", "Te", "Te", "Te", "Sc", "Te", "Zn", "Pd", "Pd", "Pd", "Sc", "Sc", "Sc", "Pd", "Sc", "Sc", "Pd", "Pd", "Pd", "Pd", "Pd", "Pd", "Pd", "Pd", "Pd", "Pd", "Pd", "Sc", "Sc", "Sc", "Sc", "Sc", "Pd", "Pd", "Pd", "Pd", "Pd", "Pd", "Pd", "Pd", "Pd", "Pd", "Pd", "Pd", "Pd", "Pd", "Pd", "Sc", "Sc", "Sc", "Sc", "Sc", "Pd", "Pd", "Pd", "Pd", "Pd"], "cartesian_positions_angstrom": [[0.438, 7.775, -17.63], [3.925, 0.905, -17.623], [1.293, 1.758, -17.62], [3.07, 6.922, -17.617], [7.359, 2.603, -17.555], [5.652, 6.079, -17.554], [8.235, 5.18, -17.557], [4.775, 3.5, -17.559], [6.505, 8.664, -17.564], [2.181, 4.341, -17.56], [2.178, 8.662, -15.752], [3.044, 2.621, -15.62], [1.325, 6.057, -15.617], [6.513, 4.34, -15.604], [7.359, 6.933, -15.574], [5.65, 1.753, -15.573], [0.45, 3.452, -15.531], [4.749, 7.848, -15.548], [8.262, 0.834, -15.56], [3.916, 5.224, -15.531], [2.161, 0.016, -13.193], [8.494, 6.732, -13.085], [4.487, 1.922, -13.087], [0.165, 2.394, -13.051], [4.166, 6.278, -13.051], [6.37, 6.477, -11.494], [6.61, 2.174, -11.496], [2.3, 2.348, -11.455], [2.035, 6.309, -11.462], [2.168, 0.003, -10.034], [6.491, 8.651, -9.995], [6.488, 4.326, -9.969], [2.164, 4.33, -9.82], [4.348, 0.021, -8.438], [8.636, 8.632, -8.44], [4.391, 4.346, -8.356], [8.584, 4.308, -8.355], [4.328, 6.522, -6.906], [4.32, 2.162, -6.906], [0.005, 6.491, -6.906], [-0.003, 2.129, -6.906], [6.486, 2.162, -5.35], [6.486, 6.486, -5.35], [2.162, 2.162, -5.35], [2.162, 6.486, -5.35], [6.486, 4.324, -3.822], [6.486, 8.647, -3.822], [2.162, 4.324, -3.822], [2.162, 8.647, -3.822], [0.0, 0.0, -2.293], [0.0, 4.324, -2.293], [4.324, 0.0, -2.293], [4.324, 4.324, -2.293], [0.0, 2.162, -0.764], [0.0, 6.486, -0.764], [4.324, 2.162, -0.764], [4.324, 6.486, -0.764], [2.162, 6.486, 0.764], [2.162, 2.162, 0.764], [6.486, 6.486, 0.764], [6.486, 2.162, 0.764], [2.162, 8.647, 2.293], [2.162, 4.324, 2.293], [6.486, 8.647, 2.293], [6.486, 4.324, 2.293], [4.324, 4.324, 3.822], [4.324, 0.0, 3.822], [8.647, 4.324, 3.822], [8.647, 0.0, 3.822], [4.324, 6.486, 5.35], [4.324, 2.162, 5.35], [8.647, 6.486, 5.35], [8.647, 2.162, 5.35], [6.486, 2.177, 6.85], [6.482, 6.458, 6.849], [2.165, 2.23, 6.876], [2.158, 6.404, 6.878], [2.134, -0.002, 8.323], [6.453, 8.64, 8.355], [2.416, 4.321, 8.498], [6.362, 4.316, 8.438], [0.083, 4.308, 9.483], [8.634, 8.632, 9.811], [4.268, 0.062, 9.819], [0.062, 6.389, 11.309], [4.222, 2.256, 11.357], [8.388, 2.09, 11.406], [6.367, 4.331, 11.421], [4.512, 6.646, 11.484], [2.439, 4.477, 11.78], [1.38, 5.987, 13.712], [3.069, 2.718, 13.77], [8.274, 0.869, 13.849], [5.732, 1.766, 13.836], [7.372, 6.89, 13.875], [2.26, 8.685, 13.878], [4.859, 7.82, 13.873], [0.445, 3.462, 13.933], [4.034, 5.241, 14.049], [6.542, 4.329, 14.064], [0.51, 7.797, 15.789], [3.967, 0.891, 15.818], [1.395, 1.744, 15.837], [3.068, 6.954, 15.854], [6.565, 8.674, 15.876], [2.224, 4.347, 15.88], [8.305, 5.233, 15.917], [4.815, 3.448, 15.948], [7.442, 2.597, 15.949], [5.689, 6.094, 15.976], [3.955, 5.201, 17.983], [0.511, 3.482, 17.977], [5.699, 1.739, 17.983], [2.235, 8.666, 17.962], [7.427, 6.948, 17.981], [6.563, 4.346, 17.97], [3.083, 2.597, 17.94], [8.316, 0.867, 17.935], [4.805, 7.823, 17.942], [1.371, 6.094, 17.94], [4.825, 3.479, 19.997], [1.37, 1.749, 20.006], [6.56, 8.67, 19.99], [3.1, 6.943, 20.002], [8.29, 5.211, 20.003], [5.691, 6.08, 20.001], [2.234, 4.344, 19.997], [7.425, 2.611, 19.996], [3.962, 0.889, 20.003], [0.506, 7.805, 20.006], [3.971, 5.212, 22.025], [0.509, 3.473, 22.021], [5.693, 1.75, 22.03], [2.232, 8.671, 22.024], [7.418, 6.933, 22.024], [6.548, 4.333, 22.05], [3.107, 2.614, 22.057], [8.273, 0.892, 22.056], [4.837, 7.818, 22.055], [1.371, 6.072, 22.042]]}, "structure_relaxed_in_r2scan": {"lattice_angstrom": [[8.647, 0.0, 0.0], [0.0, 8.647, 0.0], [-0.806, -2.582, 41.696]], "species": ["Pd", "Pd", "Pd", "Pd", "Pd", "Pd", "Pd", "Pd", "Pd", "Pd", "Pd", "Sc", "Sc", "Sc", "Pd", "Pd", "Pd", "Sc", "Sc", "Pd", "Sc", "Te", "Te", "Te", "Te", "Zn", "Zn", "Zn", "Zn", "Te", "Te", "Te", "Te", "Zn", "Zn", "Zn", "Zn", "Te", "Te", "Te", "Te", "Zn", "Zn", "Zn", "Zn", "Te", "Te", "Te", "Te", "Zn", "Zn", "Zn", "Zn", "Te", "Te", "Te", "Te", "Zn", "Zn", "Zn", "Zn", "Te", "Te", "Te", "Te", "Zn", "Zn", "Zn", "Zn", "Te", "Te", "Te", "Te", "Zn", "Zn", "Zn", "Zn", "Te", "Te", "Te", "Te", "Zn", "Zn", "Zn", "Te", "Te", "Te", "Sc", "Te", "Zn", "Pd", "Pd", "Pd", "Sc", "Sc", "Sc", "Pd", "Sc", "Sc", "Pd", "Pd", "Pd", "Pd", "Pd", "Pd", "Pd", "Pd", "Pd", "Pd", "Pd", "Sc", "Sc", "Sc", "Sc", "Sc", "Pd", "Pd", "Pd", "Pd", "Pd", "Pd", "Pd", "Pd", "Pd", "Pd", "Pd", "Pd", "Pd", "Pd", "Pd", "Sc", "Sc", "Sc", "Sc", "Sc", "Pd", "Pd", "Pd", "Pd", "Pd"], "cartesian_positions_angstrom": [[0.42, 7.774, -17.63], [3.93, 0.9, -17.625], [1.286, 1.77, -17.618], [3.064, 6.904, -17.621], [7.339, 2.595, -17.554], [5.658, 6.079, -17.554], [8.236, 5.172, -17.559], [4.763, 3.504, -17.557], [6.497, 8.66, -17.567], [2.176, 4.337, -17.56], [2.173, 8.659, -15.765], [3.035, 2.61, -15.687], [1.314, 6.062, -15.692], [6.5, 4.34, -15.7], [7.36, 6.932, -15.522], [5.639, 1.746, -15.521], [0.442, 3.458, -15.495], [4.752, 7.825, -15.641], [8.243, 0.851, -15.644], [3.906, 5.217, -15.495], [2.169, 0.012, -13.285], [8.517, 6.723, -13.058], [4.47, 1.939, -13.058], [0.14, 2.352, -13.06], [4.195, 6.315, -13.06], [6.375, 6.496, -11.495], [6.609, 2.159, -11.493], [2.274, 2.348, -11.463], [2.061, 6.314, -11.464], [2.166, 0.006, -10.003], [6.49, 8.65, -9.959], [6.489, 4.328, -9.958], [2.165, 4.33, -9.821], [4.338, 0.024, -8.444], [8.642, 8.628, -8.444], [4.392, 4.346, -8.369], [8.585, 4.307, -8.368], [4.329, 6.521, -6.882], [4.322, 2.164, -6.882], [0.004, 6.488, -6.881], [-0.003, 2.132, -6.883], [6.486, 2.162, -5.35], [6.486, 6.486, -5.35], [2.162, 2.162, -5.35], [2.162, 6.486, -5.35], [6.486, 4.324, -3.822], [6.486, 8.647, -3.822], [2.162, 4.324, -3.822], [2.162, 8.647, -3.822], [0.0, 0.0, -2.293], [0.0, 4.324, -2.293], [4.324, 0.0, -2.293], [4.324, 4.324, -2.293], [0.0, 2.162, -0.764], [0.0, 6.486, -0.764], [4.324, 2.162, -0.764], [4.324, 6.486, -0.764], [2.162, 6.486, 0.764], [2.162, 2.162, 0.764], [6.486, 6.486, 0.764], [6.486, 2.162, 0.764], [2.162, 8.647, 2.293], [2.162, 4.324, 2.293], [6.486, 8.647, 2.293], [6.486, 4.324, 2.293], [4.324, 4.324, 3.822], [4.324, 0.0, 3.822], [8.647, 4.324, 3.822], [8.647, 0.0, 3.822], [4.324, 6.486, 5.35], [4.324, 2.162, 5.35], [8.647, 6.486, 5.35], [8.647, 2.162, 5.35], [6.49, 2.177, 6.872], [6.485, 6.455, 6.873], [2.161, 2.235, 6.896], [2.154, 6.4, 6.898], [2.131, -0.003, 8.321], [6.444, 8.64, 8.357], [2.414, 4.318, 8.482], [6.385, 4.315, 8.421], [0.099, 4.343, 9.518], [8.625, 8.636, 9.822], [4.259, 0.04, 9.842], [0.033, 6.41, 11.324], [4.239, 2.224, 11.373], [8.408, 2.123, 11.398], [6.352, 4.31, 11.466], [4.486, 6.59, 11.48], [2.43, 4.439, 11.899], [1.368, 6.014, 13.698], [3.08, 2.702, 13.773], [8.288, 0.87, 13.807], [5.727, 1.778, 13.92], [7.379, 6.905, 13.952], [2.253, 8.684, 13.972], [4.843, 7.813, 13.83], [0.448, 3.464, 14.011], [4.035, 5.251, 14.125], [6.544, 4.34, 14.038], [0.496, 7.805, 15.799], [3.973, 0.894, 15.813], [1.394, 1.744, 15.85], [3.061, 6.961, 15.87], [6.558, 8.675, 15.867], [2.226, 4.351, 15.884], [8.31, 5.227, 15.922], [4.816, 3.461, 15.952], [7.44, 2.589, 15.94], [5.693, 6.11, 15.98], [3.953, 5.211, 18.01], [0.516, 3.484, 18.005], [5.694, 1.745, 18.005], [2.231, 8.674, 17.977], [7.429, 6.951, 18.008], [6.567, 4.344, 17.949], [3.09, 2.603, 17.94], [8.304, 0.87, 17.933], [4.808, 7.83, 17.938], [1.368, 6.093, 17.944], [4.831, 3.48, 19.998], [1.372, 1.753, 20.004], [6.555, 8.672, 19.994], [3.095, 6.946, 20.0], [8.289, 5.213, 20.005], [5.691, 6.078, 19.996], [2.234, 4.35, 20.001], [7.427, 2.614, 19.996], [3.962, 0.89, 20.001], [0.505, 7.81, 20.004], [3.969, 5.215, 22.014], [0.506, 3.481, 22.011], [5.694, 1.753, 22.029], [2.234, 8.676, 22.013], [7.415, 6.941, 22.014], [6.549, 4.336, 22.049], [3.112, 2.615, 22.054], [8.275, 0.895, 22.055], [4.835, 7.818, 22.052], [1.37, 6.08, 22.06]]}}], "notes_on_the_results": {"notes": ["in cell 1 the two interfaces together are rich in the semiconductor's anions, as the search could choose among a face's endings and add atoms; a real contact with fewer to draw on could have another barrier", "the search could add or remove atoms at the chemical potentials given, as if from a reservoir, and the interface energy includes what that gained; had the two crystals been their only source, with pure elements left over, the same cells would give 1.89 J/m², or less if those elements reacted in turn", "the calculated gap is 0.2 to 0.4 eV narrower than the measured one"]}, "run_times": ["structure search with the learned potential PET-MAD (140 atoms): 647 s on 16 vCPUs (AMD EPYC).", "r²SCAN relaxation in our DFT code (140 atoms): 189 s on 16 vCPUs (AMD EPYC).", "r²SCAN single point in our DFT code (140 atoms): 829 s on 60 vCPUs (Intel Xeon)."]}